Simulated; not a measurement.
{"formula": "NaLi2AgS2", "space_group": "Ibam", "property": "effective masses", "method": {"name": "r²SCAN without spin–orbit coupling or phonons, as the bare bands' conductivity masses, averaged over each edge's carriers at 300 K", "program": "The DFT code and BoltzTraP2 26.3.1", "known_error": "In our tests against HSE06 with spin–orbit coupling, r²SCAN's mean masses were 8% off for the electrons of 12 semiconductors and 13% off for the holes of nine, which were mostly too light."}, "notes": ["A carrier's mass is the harmonic mean over directions.", "The distance to the next band is the least at one k-point, among the states within 0.1 eV of the edge.", "Coordinates of k are in the reciprocal axes of the conventional cell.", "The remaining notes are on the crystal's structure and ground state.", "r²SCAN puts Cu's and Ag's filled d levels too high, so such a compound's gap is typically 0.6 to 1.1 eV too narrow, and can close."], "structure": {"cell": {"a": 5.924, "b": 12.146, "c": 6.311}, "sites": [["Na", "4a", 0, 0, 0.25], ["Li", "8g", 0, 0.2611, 0.25], ["Ag", "4d", 0.5, 0, 0], ["S", "8j", 0.2373, 0.1484, 0]], "relaxed_in": "r²SCAN", "starting_structure": "a calculated one, made by putting other elements into a structure from the Materials Project or the Crystallography Open Database and relaxing it with the learned potential PET-OMat"}, "values": {"electron_mass_mₑ": 0.6, "electron_masses_by_direction_mₑ": {"along a": 0.47, "along c": 0.59, "along b": 0.87}, "electron_density_of_states_mass_mₑ": 0.78, "effective_density_of_conduction_states_at_300_K_per_cm3": 1.7e+19, "conduction_bottom_at": "near k = (0, 0.13, 0)", "distance_to_the_next_conduction_band_eV": 0.11, "hole_mass_mₑ": 0.75, "hole_masses_by_direction_mₑ": {"along c": 0.47, "along b": 1.1, "along a": 1.1}, "hole_density_of_states_mass_mₑ": 0.79, "effective_density_of_valence_states_at_300_K_per_cm3": 1.7e+19, "valence_top_at": "zone-boundary point k = (0, 1, 0)", "distance_to_the_next_valence_band_eV": 0.28}, "ground_state": {"method": "r²SCAN", "program": "dft", "energy_above_hull_meV_per_atom": 10, "magnetic_order": "none"}, "run_times": {"this_property": ["r²SCAN single point with band energies, 3 runs (12 atoms, 48 k-points): from 7 s (bands at 1 k-point) to 12 s (bands at 48 k-points) on 4 vCPUs (Intel Xeon), summing to 30 s.", "r²SCAN single point with band energies, 4 runs (12 atoms, 48 k-points): from 7 s (bands at 186 k-points) to 21 s (bands at 320 k-points) on 16 vCPUs, summing to 48 s.", "BoltzTraP2, band interpolation and Boltzmann transport (12 atoms, 4 bands, 495 irreducible k-points): 16 s on 4 vCPUs (Intel Xeon).", "Together these used 16 vCPU-minutes."]}}